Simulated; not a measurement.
{"formula": "Ti4MoIr3", "space_group": "I4/mmm", "property": "relaxed structure and formation energy", "method": {"name": "r²SCAN", "program": "dft", "known_error": "On alloys and other crystals with few anions or none in our tests, it missed measured formation enthalpies by 0.05 eV per atom and volumes by 1.5% on average. Its competing phases and elements may have used any of our builds. Put on one zero, their energies agreed within 0.13 meV per atom in nine of ten, but about one magnetic run in fifty ended in another state."}, "notes": ["A learned potential took the relaxation's first steps, and DFT finished it. No distortion of lower symmetry was looked for, except any that an order of spins or orbitals brings, so the crystal may be unstable against one.", "The values with spin–orbit coupling rest on a further run, with no atom moved. All the others leave it out.", "The hull is built from a list of measured and predicted phases of these elements, in the same method. Most of those were relaxed by a learned potential and then loosely by DFT, which in a few left the potential's cell as it was.", "In our tests the cohesive energies of 22 transition metals missed by 0.4 eV per atom on average, and a compound carries its elements' errors in proportion.", "The states at the Fermi level are averaged over about 0.1 eV.", "A label such as Ir1 counts that element's sites, in the structure's order.", "The formation energy is relative to ω-Ti (lower in r²SCAN than its usual form), bcc Mo and fcc Ir.", "Our list of phases has no other structure of this formula, so none was compared."], "values": {"formation_energy_eV_per_atom": -0.863, "energy_above_hull_meV_per_atom": 0, "cohesive_energy_eV_per_atom": 6.58, "band_gap_eV": 0.0, "states_at_fermi_level_per_eV_per_atom": 0.51, "unenhanced_sommerfeld_coefficient_mJ_per_K2_per_mol_of_atoms": 1.2, "density_g_per_cm3": 12.01, "volume_Å3_per_atom": 14.93, "magnetic_order": "none", "formation_energy_with_spin_orbit_eV_per_atom": -0.861, "band_gap_with_spin_orbit_eV": 0.0, "states_at_fermi_level_with_spin_orbit_per_eV_per_atom": 0.51, "dimensions_of_bonding": 3, "is_polar": false, "nearest_neighbours_Å": {"Ti–Ir": 2.68, "Ti–Mo": 2.68}, "neighbours": {"Ti": "2 Mo at 2.68 Å, 6 Ir (4 at 2.68 and 2 at 2.71 Å) and 6 Ti (1 at 3.04, 1 at 3.11 and 4 at 3.12 Å)", "Mo": "8 Ti at 2.68 Å and 6 Ir (2 at 3.10 and 4 at 3.12 Å)", "Ir1": "8 Ti at 2.68 Å, 2 Ir at 3.05 Å and 4 Mo at 3.12 Å", "Ir2": "8 Ti (4 at 2.68 and 4 at 2.71 Å), 5 Ir (1 at 3.05 and 4 at 3.12 Å) and 1 Mo at 3.10 Å"}, "lowest_mixture_of_other_formulas": [{"formula": "Ti3MoIr2", "space_group": "Cmmm", "share_of_atoms": 0.75, "formation_energy_eV_per_atom": -0.811, "structure_is_from": "Alexandria"}, {"formula": "TiIr", "space_group": "Cmmm", "share_of_atoms": 0.25, "formation_energy_eV_per_atom": -0.957, "structure_is_from": "OQMD"}], "energy_above_that_mixture_meV_per_atom": -16}, "structure": {"cell": {"a": 4.406, "c": 12.31}, "sites": [["Ti", "8g", 0, 0.5, 0.1236], ["Mo", "2a", 0, 0, 0], ["Ir", "2b", 0, 0, 0.5], ["Ir", "4e", 0, 0, 0.252]], "relaxed_in": "r²SCAN", "before_relaxation": {"source": "a calculated one from the Alexandria database", "space_group": "I4/mmm", "cell": {"a": 4.426, "c": 12.367}, "sites": [["Ti", "8g", 0, 0.5, 0.1238], ["Mo", "2a", 0, 0, 0], ["Ir", "2b", 0, 0, 0.5], ["Ir", "4e", 0, 0, 0.2509]]}}, "notes_on_the_results": {"notes": ["The relaxed crystal is itself among the listed phases, one from Alexandria.", "Weak moments appear on a coarse mesh of k-points, but not on the finest."]}, "run_times": {"relaxation_and_ground_state": ["The learned potential PET-MAD, first guess at the structure, which DFT may not use (8 atoms): 10 s on 4 vCPUs (Intel Xeon).", "r²SCAN single point, 10 runs: from 5 s (8 atoms, 256 k-points, light settings) to 62 s (8 atoms, 800 k-points, spin-polarised) on 4 vCPUs (AMD EPYC), summing to 4.2 min.", "r²SCAN single point, 2 runs (16 atoms, 128 k-points, spin-polarised, light settings): 13 to 14 s each on 16 vCPUs (AMD EPYC).", "r²SCAN relaxation, 2 runs (8 atoms, 288 k-points, spin-polarised, 6 steps): 14 to 15 s each on 16 vCPUs (AMD EPYC).", "r²SCAN single point with band energies (8 atoms, 400 k-points, bands at 172 k-points): 20 s on 4 vCPUs (AMD EPYC).", "r²SCAN single point with density of states (8 atoms, 147 k-points, 1,176-point k-mesh for the density of states): 15 s on 4 vCPUs (AMD EPYC).", "r²SCAN+SOC single point with density of states (8 atoms, 147 k-points, 1,176-point k-mesh for the density of states): 16 s on 16 vCPUs (AMD EPYC).", "Together these used 39 vCPU-minutes."]}}